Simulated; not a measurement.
{"formula": "CuRhTeO6", "space_group": "C2/c", "property": "magnetocrystalline anisotropy and orbital moments", "method": {"name": "r²SCAN with spin–orbit coupling, by second variation with a local stand-in for r²SCAN's exchange–correlation kernel in the spins' response", "program": "dft", "known_error": "On 20 ferromagnetic metals in our tests, given their measured structures and orders, it had the measured easy direction for 15 and the anisotropy constant within a factor of two for 10, but another order can reverse its sign."}, "notes": ["These values belong to the calculated collinear order, which may well not be the real one, and another order would have others.", "The finest k-mesh has 2,048 points, with 116 empty bands and a smearing of 0.1 eV.", "An element's sites are numbered as they come in the structure.", "The remaining notes are on the crystal's structure and ground state.", "The magnetic orders were compared without spin–orbit coupling, which is strong on Rh, and can change which is lowest.", "r²SCAN+U can choose the wrong magnetic order, or give one to a crystal that really has none.", "With a U, an order of the d orbitals can distort a crystal far more than it really does."], "caution": "The crystal's structure or ground state is in some doubt; see the notes after the results.", "values": {"anisotropy_constant_MJ_per_m3": null}, "structure": {"cell": {"a": 5.243, "b": 8.639, "c": 8.883, "beta": 95.62}, "sites": [["Cu", "4a", 0, 0, 0], ["Rh", "4e", 0, 0.3296, 0.25], ["Te", "4e", 0, 0.666, 0.25], ["O", "8f", 0.1302, 0.4991, 0.1341], ["O", "8f", 0.1573, 0.1778, 0.6311], ["O", "8f", 0.1666, 0.169, 0.1295]], "relaxed_in": "r²SCAN+U (U = 3 eV on Cu)", "starting_structure": "a calculated one from the Alexandria database"}, "ground_state": {"method": "r²SCAN+U", "program": "dft", "energy_above_hull_meV_per_atom": 79, "magnetic_order": "ferromagnetic", "kind_of_order_is_decided_in_this_method": false}, "notes_on_the_results": {"notes": ["None of the figures below is given as a value, since it is an oxide or a halide that comes out as a metal, which is often false and then spoils the anisotropy.", "Spin–orbit coupling is added to the collinear state by second variation. In r²SCAN the spin moments within atomic spheres are Cu 0.71, Rh 0.45, O2 0.10, O3 0.13, O1 0.12 μB. This calculation leaves out the U, so its moments and gap differ from the ground state's. The net spin moment gives μ₀M = 0.23 T. The magnetic atoms are taken to be those of Cu and Rh.", "The easiest direction comes out as b. Spins along [1 0 0.31] cost 0.60 meV per magnetic atom more, and along [3 0 −4], the hardest, 1.05. The barrier between the first two is K = 1.92 MJ/m³, to within about 0.30 from the k-points and their smearing.", "Orbital moments within atomic spheres, in second variation, with the spins along b and then along [1 0 0.31], and positive where parallel to the atom's spin: Cu 0.040 and 0.059; Rh 0.093 and 0.069; O3 0.000 and 0.002; O1 0.007 and 0.001 μB.", "The remaining notes are on the crystal's structure and ground state.", "The crystal's relaxation began in space group P-31c with 18 atoms in the primitive cell, and didn't keep that symmetry.", "The magnetic order is undecided, since the lowest states are too close to rank with confidence.", "The crystal comes out as a metal with its U, which suits insulators: a U favours moments, and an order of charges or orbitals that would open a gap can be missed."]}, "run_times": {"this_property": ["r²SCAN single point with force-theorem magnetic anisotropy, 2 runs (18 atoms, 256 k-points, spin-polarised): 81 s and 4.7 min (2,048-point k-mesh for the non-self-consistent bands) on 16 vCPUs (AMD EPYC).", "pymatgen, Ewald sums of magnetic dipoles: 1 s on 4 vCPUs (Intel Xeon).", "Together these used 96 vCPU-minutes."]}}